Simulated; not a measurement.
{"formula": "LiPd2Sn2", "space_group": "P-3m1", "property": "electric field gradients and quadrupole couplings", "method": {"name": "r²SCAN", "program": "dft", "known_error": "In our tests on 74 crystals, 83 quadrupole couplings of various elements lay typically 10% from the measured ones, and within 25% four times in five, though small ones can be far off."}, "notes": ["The gradients are for atoms at rest. Vzz is the tensor's principal value of largest size. A coupling is the size of eQVzz/h, for the isotope's tabulated quadrupole moment Q (Stone, IAEA, INDC(NDS)-0833, 2021).", "Spin–orbit coupling is left out, which can move the gradients at and beside Sn. In our tests it moved some heavy elements' by next to nothing, and Bi's in Bi₂Se₃ by over half."], "caution": "Some of these results are doubtful; see the notes after them.", "structure": {"cell": {"a": 4.495, "c": 5.378}, "sites": [["Li", "1a", 0, 0, 0], ["Pd", "2d", "1/3", "2/3", 0.1634], ["Sn", "2d", "1/3", "2/3", 0.6661]], "relaxed_in": "r²SCAN", "starting_structure": "a calculated one from the Open Quantum Materials Database"}, "values": {"sites": {"Li": {"Vzz_1e21_V_per_m2": 0.14, "asymmetry": 0.0, "Vzz_axis": "along c", "isotope": "7Li", "quadrupole_coupling_size_MHz": 0.134, "highest_NQR_line_MHz": 0.067}, "Pd": {"Vzz_1e21_V_per_m2": null}, "Sn": {"Vzz_1e21_V_per_m2": -13.5, "asymmetry": 0.0}}}, "ground_state": {"method": "r²SCAN", "program": "dft", "energy_above_hull_meV_per_atom": 0, "magnetic_order": "none"}, "notes_on_the_results": {"notes": ["In 10²¹ V/m², Vzz comes out as +0.56 (asymmetry 0.00) at Pd. That isn't given as a value, since it changes much with the k-points.", "At Sn, a coarser mesh of k-points may change the gradient by up to a quarter, or by 0.04 × 10²¹ V/m² where it is small."]}, "run_times": {"this_property": ["r²SCAN single point with electric field gradients (5 atoms, 4,500 k-points): 11 s on 16 vCPUs (Intel Xeon).", "r²SCAN single point with electric field gradients (5 atoms, 2,304 k-points): 9 s on 4 vCPUs (AMD EPYC).", "Together these used 3.5 vCPU-minutes."]}}